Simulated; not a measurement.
{"formula": "SrCoIO6", "space_group": "P312", "property": "relaxed structure and formation energy", "method": {"name": "r²SCAN", "program": "dft", "known_error": "On oxides and halides in our tests, it missed measured formation enthalpies by 0.07 eV per atom and volumes by 1% on average. Its competing phases and elements may have used any of our builds. Put on one zero, their energies agreed within 0.13 meV per atom in nine of ten, but about one magnetic run in fifty ended in another state."}, "notes": ["A learned potential took the relaxation's first steps, and DFT finished it. No distortion of lower symmetry was looked for, except any that an order of spins or orbitals brings, so the crystal may be unstable against one.", "The values with spin–orbit coupling rest on a further run, with no atom moved. All the others leave it out.", "The hull is built from a list of measured and predicted phases of these elements, in the same method. Most of those were relaxed by a learned potential and then loosely by DFT, which in a few left the potential's cell as it was.", "In our tests the cohesive energies of 22 transition metals missed by 0.4 eV per atom on average, and a compound carries its elements' errors in proportion.", "Our list of phases has no other structure of this formula, so none was compared.", "The gap in r²SCAN is typically 20 to 30% too narrow, by our tests."], "structure": {"cell": {"a": 5.014, "c": 5.453}, "sites": [["Sr", "1a", 0, 0, 0], ["Co", "1d", "1/3", "2/3", 0.5], ["I", "1f", "2/3", "1/3", 0.5], ["O", "6l", 0.376, 0.0017, 0.6944]], "relaxed_in": "r²SCAN", "before_relaxation": {"source": "a calculated one, made by putting other elements into a structure from the Materials Project or the Crystallography Open Database and relaxing it with the learned potential PET-OMat", "space_group": "P312", "cell": {"a": 5.072, "c": 5.51}, "sites": [["Sr", "1a", 0, 0, 0], ["Co", "1d", "1/3", "2/3", 0.5], ["I", "1f", "2/3", "1/3", 0.5], ["O", "6l", 0.3777, 0.0018, 0.6959]]}}, "values": {"formation_energy_eV_per_atom": -1.409, "energy_above_hull_meV_per_atom": 0, "cohesive_energy_eV_per_atom": 4.17, "band_gap_eV": 2.21, "gap_is_direct": false, "least_direct_gap_eV": 2.22, "density_g_per_cm3": 5.17, "volume_Å3_per_atom": 13.19, "magnetic_order": "none", "list_of_orders": [{"order": "no moments", "energy_meV_per_magnetic_atom": -295}, {"order": "spins opposed in 2/3 of the Co–Co pairs at 5.17 Å and all at 5.36 Å (3.0 μB on Co)", "energy_meV_per_magnetic_atom": -24}, {"order": "spins opposed in 2/3 of the Co–Co pairs at 5.17 Å and half at 5.36 Å (3.0 μB on Co)", "energy_meV_per_magnetic_atom": -23}, {"order": "spins opposed in 2/3 of the Co–Co pairs at 5.17 Å and none at 5.36 Å (3.0 μB on Co)", "energy_meV_per_magnetic_atom": -23}, {"order": "parallel spins (3.0 μB on Co)", "energy_meV_per_magnetic_atom": 0}], "formation_energy_with_spin_orbit_eV_per_atom": -1.399, "band_gap_with_spin_orbit_eV": 2.18, "least_direct_gap_with_spin_orbit_eV": 2.18, "dimensions_of_bonding": 3, "is_polar": false, "nearest_neighbours_Å": {"I–O": 1.89, "Co–O": 1.91, "Sr–O": 2.51}, "neighbours": {"Sr": "6 O at 2.51 Å [SrO₆ octahedron, angles 81 to 99°]", "Co": "6 O at 1.91 Å [CoO₆ octahedron, angles 80 to 96°]", "I": "6 O at 1.89 Å [IO₆ octahedron, angles 81 to 96°]", "O": "1 I at 1.89 Å, 1 Co at 1.91 Å (I–O–Co 99°) and 1 Sr at 2.51 Å"}, "shortest_distances_of_other_pairs_Å": {"Sr–Co": 3.98}, "lowest_mixture_of_other_formulas": [{"formula": "Sr(IO3)2", "space_group": "P-1", "share_of_atoms": 0.458, "formation_energy_eV_per_atom": -1.135}, {"formula": "SrCo3O6", "space_group": "C2/m", "share_of_atoms": 0.37, "formation_energy_eV_per_atom": -1.737, "structure_is_by_analogy": true}, {"formula": "Sr5I2O12", "space_group": "Pnma", "share_of_atoms": 0.088, "formation_energy_eV_per_atom": -2.079, "structure_is_by_analogy": true}, {"formula": "O2", "space_group": "C2/m", "share_of_atoms": 0.083, "formation_energy_eV_per_atom": -0.028, "structure_is_from": "the Materials Project"}], "energy_above_that_mixture_meV_per_atom": -60}, "notes_on_the_results": {"notes": ["Through its 6 O, Sr shares corners with 6 Co and 6 I. Through its 6 O, Co shares edges with 3 I, and corners with 6 Sr. Through its 6 O, I shares edges with 3 Co, and corners with 6 Sr.", "The formation energy is relative to fcc Sr (ferromagnetic in r²SCAN, unlike the real metal; the moments lower that metal by about 8 meV per Sr atom), ferromagnetic fcc Co (lower in r²SCAN than its usual form), solid I₂ and O₂ molecules.", "The relaxed crystal is itself among the listed phases, one from Alexandria.", "This is the lowest state found from six collinear starts. The list's distances and energies, per Co, are from rougher runs with fewer k-points, on the structure relaxed from parallel spins. With the two compared states relaxed and with the full k-points, this state lies 678 meV per Co below parallel spins. The list leaves out further states, from −1.0 up.", "The band gap is indirect, from M to a point near k = (0.67, −0.33, 0.07). The least direct gap lies at a point near k = (0.33, 0.33, 0.01). Here k is in the reciprocal axes of the conventional cell."]}, "run_times": {"relaxation_and_ground_state": ["r²SCAN single point, 12 runs: from 6 s (9 atoms, 4×4×4 k-mesh) to 59 s (9 atoms, 8×8×8 k-mesh, spin-polarised) on 4 vCPUs (Intel Xeon), summing to 4.5 min.", "r²SCAN single point, 3 runs (spin-polarised, light settings): from 6 s (18 atoms, 96 k-points) to 37 s (36 atoms, 48 k-points) on 16 vCPUs, summing to 56 s.", "r²SCAN relaxation (9 atoms, 6×6×6 k-mesh, spin-polarised, 6 steps): 16 s on 16 vCPUs (Intel Xeon).", "r²SCAN relaxation (9 atoms, 6×6×6 k-mesh, 6 steps): 27 s on 4 vCPUs (Intel Xeon).", "r²SCAN single point with band energies, 3 runs (9 atoms, 81 k-points): from 11 s (bands at 31 k-points) to 25 s (bands at 42 k-points) on 4 vCPUs (Intel Xeon), summing to 54 s.", "r²SCAN+SOC single point with band energies (9 atoms, 4×4×4 k-mesh, bands at 11 k-points): 16 s on 4 vCPUs (Intel Xeon).", "Together these used 43 vCPU-minutes."]}}